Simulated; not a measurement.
{"formula": "TiNi4Al3", "space_group": "P4/mmm", "property": "optical response and colour of a metal", "method": {"name": "r²SCAN", "program": "dft", "known_error": "In our tests on 21 metals, its reflectance near 633 nm missed the measured one by 4 percentage points in the median, but by 19 to 28 in copper, TiN and AuAl₂, and in an earlier test by 38 in VN."}, "notes": ["The spectrum is that of independent particles, without local fields or spin–orbit coupling. The free electrons' damping isn't calculated, but taken as 0.1 eV. The transitions between bands are smeared by 0.1 eV, and their lifetimes, which would smooth peaks and dips, are left out.", "A reflectance is a flat surface's at normal incidence, and the colour is that of its mirror reflection in daylight. They and ε are means over polarisations. The film is free-standing and has that mean ε, and the sunlight is AM1.5G. The sphere is far smaller than the wavelength, and a value for a range is a mean over photon energy.", "The lowest plasmon is taken as the first energy at which ε₁ rises through zero with an ε₂ under 2, or under 5 if that zero is sharp. The strongest peak of energy loss can lie far higher. Over 8 eV ε₁ often grazes zero, so the plasmon can be many eV wide, and another zero could have counted. Its energy hasn't been tested against measurement."], "values": {"unscreened_plasma_energy_of_free_electrons_eV": 4.99, "least_unscreened_plasma_energy_over_polarisations_eV": 4.81, "polarisation_of_plasmon_and_onset": "none, as they are those of the mean ε", "lowest_plasmon_eV": 17.39, "interband_onset_eV": null, "reflectance_percent": {"450 nm": 52, "550 nm": 48, "633 nm": 46, "650 nm": 45}, "permittivity_at_633_nm": {"ε1": 7.1, "ε2": 17}, "interband_ε2": {"0.5 eV": 32, "0.75 eV": 23, "1 eV": 22, "1.25 eV": 18, "1.5 eV": 11, "2 eV": 17, "3 eV": 12, "5 eV": 9.0}, "colour_CIELAB": {"L*": 75, "a*": -2, "b*": -2, "C*": 3}, "sunlight_absorbed_by_an_opaque_piece_percent": 46, "daylight_through_a_10_nm_film_percent": 24, "width_of_hyperbolic_range_eV": 0.0, "absorption_of_a_small_sphere_in_water_um2_per_um3": {"400 to 700 nm": 14, "700 to 1350 nm": 8.0}, "mean_interband_ε2_from_800_to_2500_nm": 20}, "structure": {"cell": {"a": 4.104, "c": 5.775}, "sites": [["Ti", "1a", 0, 0, 0], ["Ni", "4i", 0, 0.5, 0.2508], ["Al", "1b", 0, 0, 0.5], ["Al", "1c", 0.5, 0.5, 0], ["Al", "1d", 0.5, 0.5, 0.5]], "relaxed_in": "r²SCAN", "starting_structure": "a calculated one from the Alexandria database"}, "ground_state": {"method": "r²SCAN", "program": "dft", "energy_above_hull_meV_per_atom": 24, "magnetic_order": "none"}, "notes_on_the_results": {"notes": ["The free electrons' plasma energy is 4.99 eV (5.1 across c and 4.8 along c). The mean ε₁ first rises through zero at 1.52 eV, but with an ε₂ of 12 that is too damped to count as a plasmon. The lowest zero that is sharp, or has little loss, is the plasmon at 17.39 eV.", "Up to 8 eV, the mean ε₂ of the transitions between bands has a local peak of 19 at 2.4 eV. It is already over 1 at 0.3 eV, the lowest energy that is looked at, so no onset is given. A clear window, in which it stays under 1 just above the plasmon, is looked for only where the plasmon lies under 5 eV.", "Between 0.5 and 5 eV, a small sphere of it in water absorbs with its most prominent peak at 1.48 eV, where its cross-section for each volume is 11 μm² per μm³ and ε is 1.5 + 11i for the polarisation that absorbs most. By 5 eV that cross-section has risen further, to 57. The sphere's plasmon needs ε₁ near −3.5 and a small ε₂.", "From 1.45 eV to 1.64 eV, ε₁ is negative for one polarisation and positive for another, and that is the widest of several such stretches. But to count as hyperbolic it has to be larger in size than ε₂ in both, and no such range is 0.05 eV wide. Within that stretch it comes nearest at 1.54 eV, where ε is 3.9 + 11i across c and −4.7 + 13i along c."]}, "run_times": {"this_property": ["r²SCAN single point with independent-particle optics (8 atoms, 640 k-points, 320-point k-mesh for the optics, 105 bands, k·p interpolation between the k-points): 31 s on 4 vCPUs (AMD EPYC)."]}}